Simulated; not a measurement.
{"formula": "Ba4PtTi2O10", "space_group": "Cmce", "property": "band gap under pressure", "method": {"name": "r²SCAN, from cells of slightly less and more volume with the shape and atoms relaxed, at 0 K", "program": "dft", "known_error": "In our tests of r²SCAN on nine mostly stiff crystals without moments, the gap's dE/d ln V was on average 1.0 eV from the measured one and its dE/dP 7 meV per GPa, though a soft crystal's error per GPa can be many times that."}, "notes": ["The slopes leave out spin–orbit coupling, which can change them.", "The remaining notes are on the crystal's structure and ground state.", "In our tests on compounds of Rh, Ir, Pd, Pt or Au with oxygen or a halogen, the gap in r²SCAN was typically 30 to 50% narrower than HSE06's, which may itself be too wide.", "With spin–orbit coupling a gap in r²SCAN is usually too narrow, so it needn't be nearer the real one than the gap without."], "caution": "Some of these results are doubtful; see the notes after them.", "structure": {"cell": {"a": 5.786, "b": 13.403, "c": 13.134}, "sites": [["Ba", "8f", 0, 0.0306, 0.3593], ["Ba", "8f", 0, 0.2346, 0.1049], ["Pt", "4a", 0, 0, 0], ["Ti", "8f", 0, 0.1368, 0.8444], ["O", "8e", 0.25, 0.3767, 0.25], ["O", "8f", 0, 0.0352, 0.151], ["O", "8f", 0, 0.2302, 0.351], ["O", "16g", 0.2251, 0.1095, 0.9615]], "relaxed_in": "r²SCAN", "starting_structure": "a calculated one from the Materials Project"}, "values": {"gap_slope_with_pressure_meV_per_GPa": 11.4, "gap_slope_with_log_volume_eV": -1.16, "least_direct_gap_slope_with_log_volume_eV": -0.87, "hydrostatic_bulk_modulus_GPa": 102}, "ground_state": {"method": "r²SCAN", "program": "dft", "energy_above_hull_meV_per_atom": 0, "band_gap_eV": 2.43, "band_gap_with_spin_orbit_eV": 2.32, "magnetic_order": "none"}, "notes_on_the_results": {"notes": ["With 2% less and more volume (steps of 0.02 in ln V), and the shape and atoms relaxed, the pressure changes by +2.14 and −1.92 GPa, which is a bulk modulus of 102 GPa. Each 1% of volume changes a by 0.28%, b by 0.30% and c by 0.42%.", "The r²SCAN gap changes by +19 meV when squeezed and by −27 meV when stretched, so dE/d ln V is −1.16 eV and dE/dP is 11.4 meV per GPa.", "The least direct gap changes by +17 meV when squeezed and by −18 meV when stretched, so its dE/d ln V is −0.87 eV and its dE/dP is 8.6 meV per GPa.", "A slope of under 1 eV in the volume is within the method's error, so even its sign is unsure.", "The remaining notes are on the crystal's structure and ground state.", "The ground state's band edges weren't searched for again with spin–orbit coupling, so its gap with that may be too wide."]}, "run_times": {"this_property": ["r²SCAN relaxation in a fixed cell, 6 runs (34 atoms, 80 k-points): from 29 s (3 steps) to 54 s (7 steps) on 16 vCPUs (AMD EPYC), summing to 4.3 min.", "r²SCAN single point with band energies, 3 runs (34 atoms, bands at 21 k-points): from 12 s to 17 s (both of those: 16 k-points) on 16 vCPUs (AMD EPYC), summing to 43 s.", "Together these used 80 vCPU-minutes."]}}